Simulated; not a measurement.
{"material": "Pd(111) on Li₂O(111) (antifluorite structure)", "family": "metal films on oxides and halides", "design": {"metal": "Pd(111)", "substrate": "Li2O(111)"}, "interface": "Pd(111) on Li₂O(111) (antifluorite structure)", "metal_structure": "fcc", "model": "A clean film on a clean face, at 0 K. It is strained to a common cell with at least six of its atoms to a layer, and never to a smaller one or a multiple of that, even where the two lattices match, so it usually meets the face at many different sites. The work of adhesion is the work to part them, or twice the metal's surface energy if that is less. The contact angle follows from it by the Young–Dupré equation.", "method": "r²SCAN+rVV10 with PAW at 450 eV, in the DFT code. The learned potential PET-MAD searched for the face's reconstruction and the film's placing, and DFT relaxed the lowest that it found, with the ceramic's lower half held and the film's outer layers rigid. There is no dipole correction. Each material's crystal and surface energy, and an insulator's band edges, were calculated once beforehand, and aren't among this design's timed runs.", "check_against_measurements": {"summary": "The work of adhesion was compared with published wetting, mostly read at second hand (Harding 1970, Ogino 1973, Li 1992, Gladkikh 2015, and others). Nearly all is of liquid drops, whose works were divided by 0.78, the median ratio of the liquids' measured tensions to the calculated surface energies. On 46 pairs, changes were 0.73 J/m² off, against 0.84 for predicting none, but changes of substrate alone were no better than predicting none, and Fe, Co and Ni on silica came out about 1 J/m² too low. So the least change is supported only for a change of metal. A single contact angle, fitted to all pairs, does better, at 0.60. Pairs that reacted in the laboratory were left out, though some are allowed here, such as Ti on MgO. The angle was not scored, and the height and the barrier are unchecked. Three pairs that were found later, on Y₂O₃ and BaTiO₃, were missed by 0.4 to 0.6 J/m², and leave those figures nearly as they are. Only 16 of the listed crystals were compared, so the rest are unchecked, as are films of Sb, Bi and compounds.", "properties": {"work of adhesion": {"bar": "missed, with an error in a change of 0.73 J/m² where at most 0.45 was allowed, and 73% of signs right where 80% were needed", "least_change_taken_as_resolved": "0.8 J/m²"}}, "failed": {"a work of adhesion's change between two substrates": "an error in a change of 0.68 J/m², against a bar of 0.45 and 0.60 for predicting no change"}}, "known_limit": "The work to part is the strained film's, while the metal's surface energy is the unstrained one. The contact angle, the cap on the work of adhesion and any interface energy therefore mix the two, and may be biased where the strain changes the film's area by over 5%, as it does in this cell. The size of that bias wasn't calculated.", "work_of_adhesion_J_per_m2": 0.83, "work_to_part_J_per_m2": 0.83, "work_to_part_before_sides_relax_J_per_m2": 0.88, "work_to_part_by_PET_MAD_J_per_m2": 0.58, "given_back_as_sides_relax_J_per_m2": {"film": 0.03, "ceramic": 0.02}, "contact_angle_degrees": 124, "metal_surface_energy_J_per_m2": 1.89, "ceramic_surface_energy_mean_of_both_faces_J_per_m2": 0.76, "first_layer_above_highest_ceramic_atom_angstrom": 2.31, "first_layer_to_nearest_ceramic_atom": {"Pd–Li": {"least_angstrom": 2.52, "mean_angstrom": 2.64, "film_atoms": 9, "film_atoms_near_the_least": 9, "near_means_within_angstrom": 0.35}, "Pd–O": {"least_angstrom": 2.87, "mean_angstrom": 3.21, "film_atoms": 9, "film_atoms_near_the_least": 4, "near_means_within_angstrom": 0.35}}, "in_the_top_angstrom_of_a_cell_of_the_bare_face": "1 Li and 1 O", "area_angstrom2": 63.1, "film_principal_strains": [0.0338, 0.0338], "angle_as_laid_between_film_shortest_in_plane_bond_and_face_shortest_repeat_degrees": 19.1, "k_mesh": [4, 4, 1], "electron_barrier_with_HSE06_edges_eV": 5.05, "ceramic_HSE06_gap_on_its_mesh_eV": 6.67, "barrier_range_over_the_middle_atoms_eV": 0.2, "barrier_definition": "The bulk's HSE06 conduction edge, lined up on the electrostatic potential at the slab's middle atoms, less the slab's r²SCAN+rVV10 Fermi level. The range is the span of those atoms' line-ups. That span is between single sites of a thin, relaxed slab, and isn't the mean's error. In 173 test designs the innermost atoms alone moved the mean by at most about 0.25 eV.", "bulk_HSE06_and_r2SCAN_edges_seconds_on_16_CPUs": 6, "structure_relaxed_by_PET_MAD": {"cell_angstrom": [[-1.613, 8.381, 0.0], [-6.452, -5.587, 0.0], [0.0, 0.0, 29.215]], "elements": ["Li", "Li", "Li", "Li", "Li", "Li", "Li", "O", "O", "O", "O", "O", "O", "O", "Li", "Li", "Li", "Li", "Li", "Li", "Li", "Li", "Li", "Li", "Li", "Li", "Li", "Li", "O", "O", "O", "O", "O", "O", "O", "Li", "Li", "Li", "Li", "Li", "Li", "Li", "Li", "Li", "Li", "Li", "Li", "Li", "Li", "O", "O", "O", "O", "O", "O", "O", "Li", "Li", "Li", "Li", "Li", "Li", "Li", "Li", "Li", "Li", "Li", "Li", "Li", "Li", "O", "O", "O", "O", "O", "O", "O", "Li", "Li", "Li", "Li", "Li", "Li", "Li", "Pd", "Pd", "Pd", "Pd", "Pd", "Pd", "Pd", "Pd", "Pd", "Pd", "Pd", "Pd", "Pd", "Pd", "Pd", "Pd", "Pd", "Pd", "Pd", "Pd", "Pd", "Pd", "Pd", "Pd", "Pd", "Pd", "Pd", "Pd", "Pd", "Pd", "Pd", "Pd", "Pd", "Pd", "Pd", "Pd"], "positions_angstrom": [[-3.231, 1.859, 5.5], [-1.618, 4.652, 5.5], [-6.456, 1.859, 5.5], [-1.618, -0.935, 5.5], [-6.456, -3.728, 5.5], [-4.844, -0.935, 5.5], [-4.844, 4.652, 5.5], [-4.842, 0.928, 6.133], [-3.229, 3.721, 6.133], [-1.616, 6.515, 6.133], [-3.229, -1.866, 6.133], [-1.616, 0.928, 6.133], [-6.455, -1.866, 6.133], [-6.455, 3.721, 6.133], [-6.456, -0.002, 6.797], [-4.843, 2.791, 6.797], [-3.23, 5.585, 6.797], [-4.843, -2.796, 6.797], [-3.23, -0.002, 6.797], [-1.618, 2.791, 6.797], [-0.005, -0.002, 6.797], [-4.839, 0.929, 8.118], [-3.226, 3.723, 8.118], [-1.613, 6.516, 8.118], [-3.226, -1.864, 8.118], [-1.613, 0.929, 8.118], [-6.452, -1.864, 8.118], [-6.452, 3.723, 8.118], [-6.45, 0.0, 8.782], [-4.837, 2.794, 8.782], [-3.224, 5.588, 8.782], [-4.837, -2.793, 8.782], [-3.224, 0.0, 8.782], [-1.611, 2.794, 8.782], [-8.062, 2.794, 8.782], [-3.226, 1.862, 9.442], [-1.613, 4.656, 9.442], [-6.452, 1.862, 9.442], [-1.613, -0.931, 9.442], [-6.452, -3.725, 9.442], [-4.839, -0.931, 9.442], [-4.839, 4.656, 9.442], [-6.453, -0.001, 10.766], [-4.838, 2.797, 10.766], [-3.224, 5.589, 10.766], [-4.842, -2.793, 10.766], [-3.226, 0.0, 10.764], [-1.614, 2.797, 10.767], [0.002, -0.001, 10.766], [-3.224, 1.866, 11.412], [-1.611, 4.659, 11.425], [-6.45, 1.861, 11.414], [-1.608, -0.93, 11.414], [-6.452, -3.72, 11.413], [-4.839, -0.931, 11.414], [-4.834, 4.659, 11.41], [-4.841, 0.931, 12.074], [-3.225, 3.736, 12.087], [-1.608, 6.516, 12.089], [-3.227, -1.862, 12.075], [-1.612, 0.934, 12.071], [-6.461, -1.861, 12.09], [-6.451, 3.727, 12.082], [-3.223, 1.851, 13.414], [-1.618, 4.66, 13.47], [-6.432, 1.868, 13.435], [-1.628, -0.915, 13.421], [-6.464, -3.74, 13.432], [-4.827, -0.92, 13.425], [-4.844, 4.672, 13.431], [-4.828, 0.93, 14.047], [-3.225, 3.74, 14.068], [-1.602, 6.518, 14.088], [-3.229, -1.85, 14.041], [-1.617, 0.928, 14.041], [-6.464, -1.863, 14.082], [-6.449, 3.726, 14.035], [-6.422, -0.001, 14.762], [-4.808, 2.814, 14.727], [-3.246, 5.639, 14.758], [-4.872, -2.79, 14.722], [-3.227, 0.01, 14.755], [-1.641, 2.772, 14.752], [-6.438, -5.613, 14.732], [-10.244, 1.683, 17.113], [-5.886, 5.391, 17.188], [-11.317, 7.201, 17.083], [-8.102, 3.623, 17.168], [-7.094, 10.981, 17.18], [-10.799, 4.473, 17.114], [-9.23, 9.163, 17.046], [-6.48, 8.214, 17.102], [-8.583, 6.388, 17.052], [-11.326, 2.928, 19.307], [-7.018, 6.664, 19.304], [-10.75, 0.129, 19.315], [-9.188, 4.829, 19.306], [-6.495, 3.868, 19.339], [-11.872, 5.709, 19.311], [-8.642, 2.007, 19.302], [-7.591, 9.425, 19.304], [-9.709, 7.587, 19.272], [-5.951, 9.761, 21.468], [-8.101, 7.898, 21.468], [-5.413, 6.967, 21.468], [-10.252, 6.036, 21.468], [-7.564, 5.105, 21.468], [-4.876, 4.174, 21.468], [-9.714, 3.242, 21.468], [-7.026, 2.311, 21.468], [-9.177, 0.449, 21.468], [-10.252, 1.69, 23.715], [-5.951, 5.415, 23.715], [-11.327, 7.278, 23.715], [-8.101, 3.553, 23.715], [-7.026, 11.002, 23.715], [-10.789, 4.484, 23.715], [-9.177, 9.14, 23.715], [-6.488, 8.209, 23.715], [-8.639, 6.346, 23.715]]}, "structure_relaxed_by_DFT": {"cell_angstrom": [[-1.613, 8.381, 0.0], [-6.452, -5.587, 0.0], [0.0, 0.0, 29.215]], "elements": ["Li", "Li", "Li", "Li", "Li", "Li", "Li", "O", "O", "O", "O", "O", "O", "O", "Li", "Li", "Li", "Li", "Li", "Li", "Li", "Li", "Li", "Li", "Li", "Li", "Li", "Li", "O", "O", "O", "O", "O", "O", "O", "Li", "Li", "Li", "Li", "Li", "Li", "Li", "Li", "Li", "Li", "Li", "Li", "Li", "Li", "O", "O", "O", "O", "O", "O", "O", "Li", "Li", "Li", "Li", "Li", "Li", "Li", "Li", "Li", "Li", "Li", "Li", "Li", "Li", "O", "O", "O", "O", "O", "O", "O", "Li", "Li", "Li", "Li", "Li", "Li", "Li", "Pd", "Pd", "Pd", "Pd", "Pd", "Pd", "Pd", "Pd", "Pd", "Pd", "Pd", "Pd", "Pd", "Pd", "Pd", "Pd", "Pd", "Pd", "Pd", "Pd", "Pd", "Pd", "Pd", "Pd", "Pd", "Pd", "Pd", "Pd", "Pd", "Pd", "Pd", "Pd", "Pd", "Pd", "Pd", "Pd"], "positions_angstrom": [[-3.231, 1.859, 5.5], [-1.618, 4.652, 5.5], [-6.456, 1.859, 5.5], [-1.618, -0.935, 5.5], [-6.456, -3.728, 5.5], [-4.844, -0.935, 5.5], [-4.844, 4.652, 5.5], [-4.842, 0.928, 6.133], [-3.229, 3.721, 6.133], [-1.616, 6.515, 6.133], [-3.229, -1.866, 6.133], [-1.616, 0.928, 6.133], [-6.455, -1.866, 6.133], [-6.455, 3.721, 6.133], [-6.456, -0.002, 6.797], [-4.843, 2.791, 6.797], [-3.23, 5.585, 6.797], [-4.843, -2.796, 6.797], [-3.23, -0.002, 6.797], [-1.618, 2.791, 6.797], [-0.005, -0.002, 6.797], [-4.839, 0.929, 8.118], [-3.226, 3.723, 8.118], [-1.613, 6.516, 8.118], [-3.226, -1.864, 8.118], [-1.613, 0.929, 8.118], [-6.452, -1.864, 8.118], [-6.452, 3.723, 8.118], [-6.45, 0.0, 8.782], [-4.837, 2.794, 8.782], [-3.224, 5.588, 8.782], [-4.837, -2.793, 8.782], [-3.224, 0.0, 8.782], [-1.611, 2.794, 8.782], [-8.062, 2.794, 8.782], [-3.226, 1.862, 9.442], [-1.613, 4.656, 9.442], [-6.452, 1.862, 9.442], [-1.613, -0.931, 9.442], [-6.452, -3.725, 9.442], [-4.839, -0.931, 9.442], [-4.839, 4.656, 9.442], [-6.453, -0.002, 10.763], [-4.837, 2.796, 10.762], [-3.222, 5.588, 10.763], [-4.841, -2.793, 10.763], [-3.226, -0.0, 10.762], [-1.614, 2.797, 10.763], [0.003, -0.002, 10.762], [-3.227, 1.866, 11.434], [-1.612, 4.659, 11.453], [-6.454, 1.858, 11.437], [-1.607, -0.932, 11.437], [-6.454, -3.72, 11.434], [-4.843, -0.934, 11.437], [-4.835, 4.657, 11.432], [-4.842, 0.929, 12.072], [-3.224, 3.734, 12.086], [-1.606, 6.515, 12.09], [-3.223, -1.864, 12.073], [-1.611, 0.934, 12.069], [-6.459, -1.862, 12.09], [-6.451, 3.725, 12.079], [-3.225, 1.848, 13.41], [-1.618, 4.656, 13.472], [-6.434, 1.865, 13.434], [-1.626, -0.913, 13.42], [-6.462, -3.739, 13.426], [-4.82, -0.926, 13.422], [-4.844, 4.667, 13.425], [-4.83, 0.923, 14.059], [-3.228, 3.743, 14.095], [-1.596, 6.517, 14.126], [-3.225, -1.852, 14.052], [-1.619, 0.931, 14.051], [-6.468, -1.87, 14.116], [-6.45, 3.723, 14.04], [-6.413, -0.011, 14.751], [-4.809, 2.806, 14.719], [-3.247, 5.636, 14.747], [-4.864, -2.799, 14.715], [-3.224, 0.008, 14.755], [-1.645, 2.762, 14.75], [-6.441, -5.603, 14.729], [-10.258, 1.673, 17.069], [-5.896, 5.395, 17.156], [-11.315, 7.18, 17.019], [-8.102, 3.613, 17.134], [-7.091, 10.991, 17.146], [-10.788, 4.463, 17.074], [-9.249, 9.165, 16.963], [-6.481, 8.235, 17.054], [-8.559, 6.388, 16.976], [-11.327, 2.923, 19.267], [-7.024, 6.664, 19.256], [-10.74, 0.12, 19.267], [-9.187, 4.839, 19.258], [-6.495, 3.868, 19.302], [-11.872, 5.712, 19.266], [-8.636, 2.0, 19.253], [-7.601, 9.42, 19.252], [-9.705, 7.586, 19.208], [-5.951, 9.76, 21.406], [-8.101, 7.898, 21.406], [-5.413, 6.967, 21.406], [-10.252, 6.036, 21.406], [-7.564, 5.105, 21.406], [-4.875, 4.173, 21.406], [-9.714, 3.242, 21.406], [-7.026, 2.311, 21.406], [-9.176, 0.449, 21.406], [-10.252, 1.69, 23.652], [-5.951, 5.415, 23.652], [-11.327, 7.277, 23.652], [-8.101, 3.553, 23.652], [-7.026, 11.002, 23.652], [-10.789, 4.484, 23.652], [-9.176, 9.14, 23.652], [-6.488, 8.209, 23.652], [-8.639, 6.346, 23.652]]}, "run_times": ["search of a film's placings with PET-MAD (120 atoms): 74 s on 16 vCPUs (AMD EPYC).", "r²SCAN+rVV10 relaxation of a slab, 5 runs (36 to 120 atoms): 26 to 213 s each on 16 vCPUs (AMD EPYC).", "r²SCAN+rVV10 levels of a slab (120 atoms): 97 s on 16 vCPUs (AMD EPYC)."]}